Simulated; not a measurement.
{"formula": "SrH2Cl2", "space_group": "C2/m", "property": "effective masses", "method": {"name": "r²SCAN+rVV10 without spin–orbit coupling or phonons, as the bare bands' conductivity masses, averaged over each edge's carriers at 300 K", "program": "The DFT code and BoltzTraP2 26.3.1", "known_error": "We have no test on bands as narrow as its holes', whose masses depend strongly on the functional, and whose real carriers often hop as small polarons, while in our tests the electrons' masses of 12 semiconductors were 8% off HSE06's."}, "notes": ["The layers lie in the ab plane.", "A carrier's mass is the harmonic mean over directions.", "The distance to the next band is the least at one k-point, among the states within 0.1 eV of the edge.", "Coordinates of k are in the reciprocal axes of the conventional cell.", "The remaining notes are on the crystal's structure and ground state.", "The gap in r²SCAN+rVV10 is typically 20 to 30% too narrow, by our tests."], "caution": "Some of these results are doubtful; see the notes after them.", "structure": {"cell": {"a": 7.724, "b": 4.424, "c": 7.252, "beta": 109.02}, "sites": [["Sr", "2a", 0, 0, 0], ["H", "4i", 0.4537, 0, 0.5052], ["Cl", "4i", 0.2713, 0, 0.8003]], "relaxed_in": "r²SCAN+rVV10", "starting_structure": "a calculated one from the Alexandria database"}, "values": {"electron_mass_mₑ": 1.4, "electron_masses_by_direction_mₑ": {"along b": 0.88, "at 5° from a": 1.4, "at 5° from the normal to the ab plane": 3.7}, "electron_mass_within_layers_mₑ": 1.1, "electron_density_of_states_mass_mₑ": 3.8, "effective_density_of_conduction_states_at_300_K_per_cm3": 1.9e+20, "conduction_bottom_at": "zone-boundary point k = (1, 0, 0)", "distance_to_the_next_conduction_band_eV": 0.73, "hole_mass_mₑ": 5.2, "hole_masses_by_direction_mₑ": {"at 3° from [10−1]": 3.2, "along b": 7.2, "at 7° from [101]": 7.6}, "hole_mass_within_layers_mₑ": 5.0, "hole_density_of_states_mass_mₑ": 4.9, "effective_density_of_valence_states_at_300_K_per_cm3": 2.7e+20, "valence_top_at": "zone-boundary point k = (0, 0, 0.5)", "distance_to_the_next_valence_band_eV": 0.22}, "ground_state": {"method": "r²SCAN+rVV10", "program": "dft", "energy_above_hull_meV_per_atom": 75, "magnetic_order": "none"}, "notes_on_the_results": {"notes": ["HSE06 puts the conduction bottom at zone-boundary point k = (0, 0, 0.5), so the electrons' masses may differ from these."]}, "run_times": {"this_property": ["r²SCAN+rVV10 single point with band energies, 2 runs (5 atoms, 75 k-points): 5 s (bands at 1 k-point) and 10 s (bands at 141 k-points) on 4 vCPUs (Intel Xeon).", "r²SCAN+rVV10 single point with band energies, 4 runs (5 atoms, 75 k-points): from 5 s (bands at 297 k-points) to 9 s (bands at 320 k-points) on 16 vCPUs (Intel Xeon), summing to 26 s.", "BoltzTraP2, band interpolation and Boltzmann transport (5 atoms, 4 bands, 658 irreducible k-points): 9 s on 4 vCPUs (Intel Xeon).", "Together these used 8.5 vCPU-minutes."]}}